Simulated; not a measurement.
{"formula": "La6Ni2Ru", "space_group": "P2_1/c", "property": "electric field gradients and quadrupole couplings", "method": {"name": "r²SCAN", "program": "our DFT code", "known_error": "In our tests on 74 crystals, 83 quadrupole couplings of various elements lay typically 10% from the measured ones, and within 25% four times in five, though small ones can be far off."}, "notes": ["The gradients are for atoms at rest. Vzz is the tensor's principal value of largest size. A coupling is the size of eQVzz/h, for the isotope's tabulated quadrupole moment Q (Stone, IAEA, INDC(NDS)-0833, 2021). A site's number counts its element's sites in the structure's order.", "The gradient at Ni is less sure than the known error says. In our repeats of gradients over 0.3 × 10²¹ V/m² that passed our other checks, our DFT code's and VASP's sizes differed by over a quarter at 17 of 48 sites of Ni and 12 of 44 of Ir, against 4% of all others."], "caution": "Some of these results are doubtful; see the notes after them.", "values": {"sites": {"La1": {"Vzz_1e21_V_per_m2": -6.01, "asymmetry": 0.55, "Vzz_axis": "at 36° to its shortest bond (to Ni)", "isotope": "139La", "quadrupole_coupling_size_MHz": 30.0, "highest_NQR_line_MHz": 6.22}, "La2": {"Vzz_1e21_V_per_m2": 3.76, "asymmetry": 0.64, "Vzz_axis": "at 54° to its shortest bond (to Ru)", "isotope": "139La", "quadrupole_coupling_size_MHz": 18.7, "highest_NQR_line_MHz": 3.85}, "La3": {"Vzz_1e21_V_per_m2": -5.79, "asymmetry": 0.53, "Vzz_axis": "at 78° to its shortest bond (to Ru)", "isotope": "139La", "quadrupole_coupling_size_MHz": 28.9, "highest_NQR_line_MHz": 6.01}, "Ni": {"Vzz_1e21_V_per_m2": -6.09, "asymmetry": 0.41, "isotope": "61Ni", "quadrupole_coupling_size_MHz": 23.9, "highest_NQR_line_MHz": 12.3}, "Ru": {"Vzz_1e21_V_per_m2": -2.54, "asymmetry": 0.98, "isotope": "101Ru", "quadrupole_coupling_size_MHz": 28.2, "highest_NQR_line_MHz": 7.49}}}, "structure": {"cell": {"a": 6.842, "b": 7.335, "c": 12.278, "beta": 119.82}, "sites": [["La", "4e", 0.0822, 0.0688, 0.2458], ["La", "4e", 0.2647, 0.6819, 0.0863], ["La", "4e", 0.3967, 0.1817, 0.0715], ["Ni", "4e", 0.3294, 0.1055, 0.7827], ["Ru", "2a", 0, 0, 0]], "relaxed_in": "r²SCAN", "starting_structure": "a calculated one from the Alexandria database"}, "ground_state": {"method": "r²SCAN", "program": "our DFT code", "energy_above_hull_meV_per_atom": 51, "magnetic_order": "none"}, "notes_on_the_results": {"notes": ["At Ni and Ru, a coarser mesh of k-points may change the gradient by up to a quarter, or by 0.04 × 10²¹ V/m² where it is small.", "Where the asymmetry is near 1, Vzz's sign and axis say little."]}, "run_times": {"this_property": ["Our DFT code, r²SCAN single point with electric field gradients, 2 runs (18 atoms): 32 s (180 k-points) and 74 s (360 k-points) on 16 vCPUs."]}}